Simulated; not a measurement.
{"formula": "YRh", "space_group": "Pm-3m", "property": "relaxed structure and ground state", "method": {"name": "r²SCANh", "program": "dft", "in_general": "The crystal is relaxed with density functional theory in a plane-wave PAW code, using r²SCANh, a hybrid of r²SCAN with a tenth of exact exchange, with spin. DFT starts from a learned potential's guess (PET-MAD or PET-OMat) where that lies near the starting structure, and from the starting structure too where the guess goes far. A few collinear magnetic orders are tried wherever a moment survives, and the relaxation keeps the starting symmetry unless such an order lowers it. All this is at 0 K, for perfectly ordered crystals, without zero-point energy, spin–orbit coupling, a Hubbard U or long-range dispersion forces. Here r²SCAN relaxes each crystal first and searches its magnetic orders. r²SCANh then relaxes it again on a coarser k-mesh, and its energy is corrected to the usual mesh by the change that r²SCAN shows between the two. That leaves an error of about 2 meV per atom in an insulator, and up to 20 in a metal. Where both functionals give a crystal no moments and a gap of over 0.15 eV, and r²SCAN shows that the coarser mesh displaces its structure, that is corrected in the same way."}, "notes": ["r²SCANh began from r²SCAN's result, and ran on a coarser k-mesh. Its energy is corrected to the usual mesh by the change that r²SCAN shows between the two, which in a metal leaves it uncertain by 5 to 20 meV per atom."], "structure": {"cell": {"a": 3.413}, "sites": [["Y", "1a", 0, 0, 0], ["Rh", "1b", 0.5, 0.5, 0.5]], "relaxed_in": "r²SCANh", "starting_structure": "a measured one from the Crystallography Open Database", "before_relaxation": {"space_group": "Pm-3m", "cell": {"a": 3.407}, "sites": [["Y", "1a", 0, 0, 0], ["Rh", "1b", 0.5, 0.5, 0.5]]}}, "values": {"volume_Å3_per_atom": 19.88, "density_g_per_cm3": 8.01, "formation_energy_eV_per_atom": -0.959, "band_gap_eV": 0.0, "magnetic_order": "ferromagnetic", "net_spin_moment_μB_per_formula_unit": 0.13, "largest_atomic_spin_moment_μB": 0.26}, "measured": ["Measured at an unlisted temperature: a = 3.407 Å (Dwight et al., Acta Crystallographica 18, 835, 1965; COD 2310893). The relaxed volume is 0.5% larger."], "notes_on_the_results": {"notes": ["Relaxed YRh: space group Pm-3m, 2 atoms in the primitive cell, 19.88 Å³ per atom, 8.01 g/cm³", "Neighbours: Y has 8 Rh at 2.96 Å and 6 Y at 3.41 Å. Rh has 8 Y at 2.96 Å and 6 Rh at 3.41 Å.", "Formation energy: −0.959 eV per atom, from hcp Y (space group P6_3/mmc, ferromagnetic in the lowest state that our search found in r²SCANh, unlike the real metal; the moments lower it by about 75 meV per atom) and fcc Rh (space group Fm-3m).", "Magnetism: ferromagnetic, with a net moment of 0.13 μB per formula unit (μ₀M = 0.038 T). The moments within atomic spheres, whose radii are about 0.4 of each atom's shortest bond and so grow with it, are Y −0.04, Rh 0.26 μB. r²SCAN gives smaller moments or none. These came from a start with parallel high spins in r²SCANh, which ended 1 meV per atom below its run from r²SCAN's state, before any atom moved. Opposed spins of that size weren't tried, so they may lie lower.", "r²SCAN had relaxed the crystal to 19.93 Å³ per atom.", "Band gap (r²SCANh): none, so it is a metal."]}, "run_times": {"this_calculation": ["r²SCAN single point, 10 runs (2 atoms): from 3 s (1,024 k-points) to 8 s (5,324 k-points, spin-polarised) on 4 vCPUs, summing to 52 s.", "r²SCAN relaxation, 3 runs (2 atoms, 4 steps): from 7 s to 12 s (both of those: 2,916 k-points, spin-polarised) on 4 vCPUs, summing to 27 s.", "r²SCANh single point, 3 runs (2 atoms, 1,024 k-points): from 35 s to 97 s (both of those: spin-polarised) on 16 vCPUs, summing to 2.8 min.", "r²SCANh relaxation, 2 runs (2 atoms, 1,024 k-points, 4 steps): 56 s and 2.2 min (spin-polarised) on 16 vCPUs.", "Together these used 1.7 vCPU-hours."]}}